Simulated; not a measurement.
{"formula": "Sr4MgRu3O12", "space_group": "Im-3m", "property": "magnetic ground state among collinear orders", "method": {"name": "r²SCAN", "program": "dft", "known_error": "On oxides and halides that come out as metals without a U in our tests, it told rightly whether a magnet has a net moment or is an antiferromagnet in 25 of 44, and gave moments to 32 of 38 that have no magnetic order. Its competing phases and elements may have used any of our builds. Put on one zero, their energies agreed within 0.13 meV per atom in nine of ten, but about one magnetic run in fifty ended in another state."}, "notes": ["The moments are spins alone, and a site's is that within a sphere whose radius is about 0.4 of its atom's shortest bond. That holds only a third to three quarters of a 4d or 5d ion's spin.", "A label such as O1 counts that element's sites, in the structure's order.", "Without a U, r²SCAN can turn an insulating oxide or halide with moments into a metal.", "r²SCAN can give a metal moments that are too large, or that the real one lacks, and can choose the wrong order."], "caution": "Some of these results are doubtful; see the notes after them.", "structure": {"cell": {"a": 7.872}, "sites": [["Sr", "8c", 0.25, 0.25, 0.25], ["Mg", "2a", 0, 0, 0], ["Ru", "6b", 0, 0.5, 0.5], ["O", "12d", 0.25, 0, 0.5], ["O", "12e", 0.2573, 0, 0]], "relaxed_in": "r²SCAN", "starting_structure": "a calculated one from the Alexandria database"}, "values": {"magnetic_order": "antiferromagnetic", "kind_of_order_is_decided_in_this_method": true, "net_moment_μB_per_formula_unit": 0.0, "site_moments_μB": {"Ru": [1.35, -1.35, 1.18, -1.18], "O1": [0.15, -0.15, 0.0], "O2": [0.22, -0.22, 0.16, -0.16]}, "list_of_orders": [{"order": "the ground state's order (spins opposed in 1/3 of the Ru–Ru pairs at 3.94 Å)", "energy_meV_per_magnetic_atom": -29}, {"order": "spins opposed in all of the Ru–Ru pairs at 3.94 Å", "energy_meV_per_magnetic_atom": -24}, {"order": "spins opposed in 2/3 of the Ru–Ru pairs at 3.94 Å", "energy_meV_per_magnetic_atom": -23}, {"order": "parallel spins", "energy_meV_per_magnetic_atom": 0}]}, "ground_state": {"method": "r²SCAN", "program": "dft", "energy_above_hull_meV_per_atom": 41}, "notes_on_the_results": {"notes": ["By their coarse meshes of k-points, the list's energies can be several meV off.", "Spins are opposed in 1/3 of the Ru–Ru pairs at 3.94 Å and in 2/3 at 5.57 Å. The spins form alternating (100) layers, 3.9 Å apart. The pairs that O bridges at over 140° are Ru–O–Ru at 3.94 Å (180°), 1/3 opposed.", "This is the lowest state found from five collinear starts. The list's distances and energies, per Ru, are from rougher runs with fewer k-points, on the structure relaxed from parallel spins. With the two compared states relaxed and with the full k-points, this state lies 47 meV per Ru below parallel spins. The list leaves out the state without moments, which lies at +418.", "In its magnetic order, a distortion strains the crystal by up to 1.1% and shifts atoms by up to 0.03 Å, which is averaged out in the structure that is given. Before that averaging, 2/3 of Ru has 6 O (2 at 1.92 and 4 at 1.95 Å) and 1/3 has 6 O (2 at 1.89 and 4 at 2.00 Å).", "The ground state leaves out spin–orbit coupling, which is strong on Ru, and can change or remove the moments, and with them the order and any gap."]}}